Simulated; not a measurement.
{"formula": "NbFeSb", "space_group": "F-43m", "property": "point defect", "of": {"defect": "O on Sb's site"}, "method": {"name": "r²SCAN supercell at one k-point, searched from several starting structures in PBEsol, corrected for its size, and set against HSE06's band edges", "program": "VASP 6.6.1, with our DFT code for the band edges and the permittivity, and pydefect 0.10.1 for the correction"}, "notes": ["O₂ is taken as no richer than at 1000 K and 1 bar, and all else is at 0 K.", "Only the nearest neighbours are listed, so longer bonds may be left out. HSE06 may make the gap of a non-magnetic compound of Fe far too wide, as it does pyrite's by over 1 eV, so levels may lie nearer one edge or both than is given. The edges' error also passes into the formation energies of charged states, and of those with a shallow or localised carrier."], "caution": "Some of these results are doubtful; see the notes after them.", "values": {"host_band_gap_eV": 1.26, "stable_charges": [0, -1, -3], "further_charges_may_be_stable": true, "transition_levels": [{"charges": "0/-1", "above_valence_band_eV": null, "below_conduction_band_eV": null}, {"charges": "-1/-3", "above_valence_band_eV": 1.02, "below_conduction_band_eV": 0.24}], "formation_energy_with_fermi_level_at_valence_band_top_eV": {"0": null, "-1": 7.0, "-2": 8.14, "-3": 9.04}, "formation_energy_with_fermi_level_in_mid_gap_eV": 6.36, "growth_for_these_energies": {"favours_the_defect": "most", "chemical_potentials_from_elements_at_0_K_eV": {"O": -4.09, "Sb": -0.42}, "in_equilibrium_with": ["elemental Fe", "solid NbO from the Materials Project"]}}, "structure": {"cell": {"a": 5.925}, "sites": [["Nb", "4a", 0, 0, 0], ["Fe", "4c", 0.25, 0.25, 0.25], ["Sb", "4b", 0.5, 0.5, 0.5]], "relaxed_in": "r²SCAN", "starting_structure": "a calculated one from the Materials Project"}, "ground_state": {"method": "r²SCAN", "program": "our DFT code", "energy_above_hull_meV_per_atom": 0, "magnetic_order": "none"}, "notes_on_the_results": {"notes": ["Charges from +1 to −3 were calculated, in a supercell of 48 atoms whose images lie 10.3 Å apart. There, at one mean-value k-point, away from Γ, VASP relaxed 24 defect structures with PBEsol, and then, with r²SCAN, the best at each charge that the defect held. A relaxation stops, often at its first step in the second functional, once it is predicted to gain under 4 meV more in the first or 8 meV in the second, and that gain is counted. One that runs out of steps may have up to 50 meV left. The size correction (after Kumagai and Oba) uses a static permittivity of 41.", "Aligned by the mean electrostatic potential, HSE06's valence-band top lies 0.39 eV below r²SCAN's, and its conduction-band bottom 0.14 eV above r²SCAN's, whose gap is 0.73 eV with the supercell's settings. These values leave out spin–orbit coupling, which hardly changes the ground state's gap. Unless it is said below, a deep level stays put while those edges move, so its depth changes by that edge's shift.", "The level (0/−1) isn't settled: at a charge of 0, its hole might trap itself in so polar a crystal, and no distortion that would trap it was calculated. The level (−1/−3) takes more than one electron at once (negative U), and there the charge −2 lies 0.13 eV higher. It isn't known whether the defect can turn positive.", "At a charge of −1, it has 5 Nb at 2.02 to 3.11 Å and 2 Fe at 2.06 Å, where Sb had 4 Fe at 2.57 Å and 6 Nb at 2.96 Å (of which 1 Nb is now 3.94 Å away and 2 Fe are now 3.29 to 3.34 Å away), and lies 1.0 Å off the site. At a charge of −3, it has 1 Fe at 1.91 Å and 3 Nb at 2.04 to 2.92 Å, where Sb had 4 Fe at 2.57 Å and 6 Nb at 2.96 Å (of which 3 Nb are now 3.59 to 4.15 Å away and 3 Fe are now 2.98 to 4.00 Å away), and lies 1.5 Å off the site.", "The following capture's numbers are only for information, and aren't settled, since its level may in truth be shallow. At a charge of −3 the defect can capture a hole from the valence-band top, which frees 0.89 eV. The atoms then move, by 2.1 amu^½ Å in mass-weighted distance, and give 0.13 eV to phonons, so the emission peaks at 0.76 eV. By the forces that set off that motion, the phonons' mean energy is 23 meV, and so the Huang–Rhys factor is 5.9. That makes the band 0.13 eV wide at half its height in the cold, and 0.20 eV at 300 K. The two states' parabolas cross 1.1 eV up, which is the classical barrier to capture without light. Any error in HSE06's gap passes into these energies. This capture is at the level (−2/−3), 0.89 eV above the valence-band top and 0.37 eV below the conduction-band bottom. That isn't among the levels above, since the state at a charge of −2 misses being stable by 0.13 eV where it comes nearest. In that state, with one unpaired electron and 58% of the atoms' spin on five Fe and three Nb, it has 1 Fe at 1.90 Å and 3 Nb at 2.06 to 3.02 Å, where Sb had 4 Fe at 2.57 Å and 6 Nb at 2.96 Å (of which 3 Nb are now 3.54 to 4.12 Å away and 3 Fe are now 2.92 to 3.96 Å away), and lies 1.5 Å off the site.", "That near the conduction-band bottom, and at so high a charge, (−1/−3) may not lie in the gap at all, given the error of the correction for the cell's size.", "These further numbers aren't settled. A state at a charge of 0 isn't counted, since a carrier might trap itself more deeply. If it is counted, then by r²SCAN's own states, at +1, 0, −1, −2 and −3, (0/−1) lies 0.56 eV below the conduction-band bottom. The formation energy in mid-gap is then 6.29 eV, under the conditions of growth that favour the defect most.", "By a count of its electrons it could be a donor, but no run at a positive charge gave a state that is counted. r²SCAN's valence band lies above HSE06's, and may cover a donor level. So any level near that band may be wrong, and a positive charge may be stable.", "These numbers aren't settled, and are only for information. With the Fermi level at the valence-band top, the formation energy came out at 6.99 eV or less at a charge of 0. A bound isn't a run's energy, but that of the next charge with a weakly bound carrier added.", "The remaining notes are on the crystal's structure and ground state.", "Without spin–orbit coupling, a narrow gap in r²SCAN of a compound of Sb, Te, Hg or Tl can be too wide as well as too narrow."], "on_the_method": {"known_error": "Twenty donors' levels were 0.15 eV from measured ones on average, but the seven deeper than 0.1 eV were 0.4 off and the worst 1.4; formation energies were 0.5 eV off for Schottky and Frenkel pairs, nearly all in halides, and a like calculation of neutral oxygen vacancies was 0.8 eV off."}}, "run_times": {"this_property": ["Our DFT code, r²SCAN single point (3 atoms, 6×6×6 k-mesh): 4 s on 4 vCPUs (AMD EPYC).", "Our DFT code, HSE06 single point with band energies (3 atoms, 7×7×7 k-mesh, bands at 4 k-points): 35 s on 16 vCPUs (AMD EPYC).", "Our DFT code, r²SCAN single point with band energies (3 atoms, 7×7×7 k-mesh, bands at 4 k-points): 4 s on 4 vCPUs (AMD EPYC).", "Our DFT code, r²SCAN DFPT Γ-point phonons, permittivity and Born charges with their ground state (3 atoms, 432 k-points, further k-points of its own for the field's response): 15 s on 4 vCPUs (AMD EPYC).", "pydefect, finite-size charge corrections, 26 runs: 2 to 3 s each on 4 vCPUs (AMD EPYC), summing to 58 s.", "Its runs, timed or not, include those on the perfect crystal, and any on an element, but not those behind its hull of competing phases."]}}